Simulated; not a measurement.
{"material": "P4/mmm FePd(001) on I4/mcm Hf₂Si(101)", "family": "joints between two conductors", "design": {"substrate": "Hf2Si", "film": "FePd", "fit": 1}, "method": "One abrupt interface between two stoichiometric slabs in vacuum, at 0 K, with the film strained to the substrate. Indices are on the axes of each space group's standard setting. Each crystal was relaxed beforehand in r²SCAN+rVV10 in VASP. The learned potential PET-MAD ranked its faces and endings, and with D3 chose the arrangement, and but for magnetic metals and some other magnets set the film's thinning and inner displacements and each slab's far face, which DFT holds as they are. r²SCAN+rVV10 in our DFT code (PAW, 480 eV, dipole correction) relaxed up to 6 Å on each side of the interface, and the same atoms of each slab alone, for up to three pairs of endings. The values are those of the pair with the highest work of separation less the cost of its two cuts, which is the potential's less what the bare slabs gain in DFT.", "check_against_measurements": {"summary": "The works were compared with published values for 30 pairs. The 6 pairs of solid elements, whose values rest on estimated surface energies, were 0.27 J/m² off (root mean square), but the 24 of a metal on a carbide, nitride or boride, mostly measured as liquid drops and then raised by 28% (the median by which the solid metals' calculated surface energies exceed their liquids' measured surface tensions), were 1.3 J/m² too high on average, and their differences hardly beat predicting none (1.15 against 1.26 J/m²). The work functions of 41 faces, nearly all of elements, were 0.31 eV off, and 0.11 eV too low on average. Works between other compounds, and the distance, are unchecked. About a fifth of the library was added after this comparison: most of its magnets, ordered alloys and semimetals, every crystal of over 24 atoms, and those with Pr, Nd or a noble gas.", "properties": {"work of separation": {"bar": "missed, with an error in a change of 1.18 J/m², against a bar of 0.45 and 1.44 for predicting no change", "least_change_taken_as_resolved": "1.45 J/m²"}, "contact potential": {"bar": "missed, with an error in a change of 0.41 eV, against a bar of 0.30 and 0.82 for predicting no change", "least_change_taken_as_resolved": "0.45 eV"}}}, "warnings": ["r²SCAN often makes a magnetic metal's moments too large, as it may FePd's.", "Nothing tests how far the two crystals would react in time, or whether this interface could be grown. Other faces, endings or oxygen contents can give very different values."], "caution": "Some of these results are doubtful; see the notes after them.", "substrate": {"formula": "Hf2Si", "space_group": "I4/mcm", "lattice_lengths_A": [6.538, 6.538, 5.157], "face": "(101)", "cells_in_the_ending": 1, "outer_planes_before_relaxing": "Hf, Si at 0.4 Å, Hf at 0.8 Å, Hf at 2.0 Å", "on_the_relaxed_bare_face": "each element's outermost atom lies at a depth of 0.0 Å for Hf and 0.2 Å for Si", "bare_work_function_eV": 3.5}, "film": {"formula": "FePd", "space_group": "P4/mmm", "lattice_lengths_A": [2.7, 2.7, 3.721], "face": "(001)", "cells_in_the_ending": 1, "outer_planes_before_relaxing": "Pd, Fe at 1.9 Å", "on_the_relaxed_bare_face": "each element's outermost atom lies at a depth of 0.0 Å for Pd and 1.9 Å for Fe", "note": "The lattice lengths are the unstrained crystal's, and the bare levels the strained film's.", "bare_work_function_eV": 4.68}, "fit": "8 cells of FePd(001) on 2 of Hf₂Si(101), with [010] along [1-1-1], in 54.4 Å² and 100 atoms; the film is strained by −1.8% and −4.9% in the plane and +3.7% along its normal", "values": {"work_of_separation_J_per_m2": 4.09, "shortest_distance_across_A": 2.38, "contact_potential_eV": 1.18}, "standard_errors": {"work_of_separation_J_per_m2": 0.01, "contact_potential_eV": 0.04, "shortest_distance_across_A": 0.02}, "definitions": {"work_of_separation_J_per_m2": "The energy to part the interface into two relaxed slabs, with the film still strained.", "shortest_distance_across_A": "The shortest distance between an atom of the substrate and one of the film.", "contact_potential_eV": "The film's work function less the substrate's, on the bare faces that join.", "standard_errors": "Rough allowances for tied endings, a field in a slab, charge in r²SCAN's bands or a semimetal's gap on the k-mesh. They aren't statistical, and leave out the method's own error."}, "search": ["the learned potential PET-MAD, with D3's dispersion, relaxed 32 placings of 2 pairs of endings, and has a work of separation of 3.65 J/m² for this one", "Hf₂Si ends, before relaxing and in one cell of its face, in Hf, Si at 0.4 Å, Hf at 0.8 Å, Hf at 2.0 Å", "FePd ends, before relaxing and in one cell of its face, in Pd, Fe at 1.9 Å", "the potential has no spin, and was given Cr in place of Fe", "in the search, magnetic FePd kept its bulk's structure throughout"], "other_endings": ["in the same DFT with FePd ending in Fe, Pd at 1.9 Å, which ranks 0.03 J/m² behind: contact potential +1.10 eV and work of separation 4.11 J/m², with a bare work function of 4.60 eV for FePd and Fe–Si nearest across (its joined cell's furthest atom, of Fe, moved 1.30 Å; less sure, for a rearranged joined cell)", "another pair of endings ties with the first, in this ranking or in the potential's alone, so its values could have come first"], "bonding": "shortest distance across 2.38 Å (Pd–Si, the film's atom first); contacts within 1.17 times their covalent radii and 0.7 Å of both atoms' shortest: Pd–Si 11.0 per nm² at 2.38–2.71 Å, Pd–Hf 34.9 per nm² at 2.54–3.15 Å", "magnetism": ["bulk FePd is ferromagnetic, with 3.2 µB on Fe and 3.5 µB for each formula unit, which came lowest from 6 collinear starts in VASP's r²SCAN before it was relaxed, by 87 meV for each magnetic atom; longer and non-collinear orders weren't tried, and the real crystal's may differ", "in our DFT code's spheres, which differ from VASP's, its magnetic atoms nearest the interface have 3.1 to 3.2 µB on Fe, against 3.2 µB on Fe at the bare face; inside the slab they have 3.2 µB on Fe", "with spins started as in the bulk, the joined cell has 107.0 µB, and its parts 109.4"], "moments_of_the_structures_atoms_bohr_magnetons": [0.0, 0.0, -0.0, -0.0, -0.0, 0.0, -0.0, 0.0, 0.0, -0.0, 0.0, 0.0, -0.0, 0.0, 0.01, -0.02, 0.0, -0.03, -0.0, 0.0, -0.0, -0.0, 0.0, 0.0, -0.0, -0.0, -0.0, -0.0, 0.0, 0.0, 0.0, -0.0, 0.01, -0.03, 0.0, -0.03, 3.21, 0.37, 3.17, 0.36, 3.16, 0.38, 3.17, 0.16, 3.21, 0.36, 3.16, 0.36, 3.17, 0.38, 3.2, 0.03, 3.22, 0.37, 3.16, 0.36, 3.16, 0.38, 3.17, 0.15, 3.21, 0.36, 3.16, 0.37, 3.15, 0.36, 3.19, 0.22, 3.21, 0.37, 3.16, 0.36, 3.16, 0.39, 3.12, 0.16, 3.21, 0.36, 3.17, 0.36, 3.15, 0.37, 3.17, 0.03, 3.22, 0.37, 3.16, 0.37, 3.16, 0.37, 3.17, 0.14, 3.22, 0.36, 3.16, 0.36, 3.16, 0.36, 3.15, 0.22], "structure": {"cell_A": [[5.293, 0.0, 0.0], [2.512, 10.284, 0.0], [0.0, 0.0, 40.32]], "symbols": "Hf Si Hf Hf Si Hf Hf Si Hf Hf Si Hf Hf Si Hf Hf Si Hf Hf Si Hf Hf Si Hf Hf Si Hf Hf Si Hf Hf Si Hf Hf Si Hf Fe Pd Fe Pd Fe Pd Fe Pd Fe Pd Fe Pd Fe Pd Fe Pd Fe Pd Fe Pd Fe Pd Fe Pd Fe Pd Fe Pd Fe Pd Fe Pd Fe Pd Fe Pd Fe Pd Fe Pd Fe Pd Fe Pd Fe Pd Fe Pd Fe Pd Fe Pd Fe Pd Fe Pd Fe Pd Fe Pd Fe Pd Fe Pd", "substrate_atoms": 36, "positions_from_the_learned_potential_A": [[4.27, 4.7, 7.08], [0.4, 0.24, 7.23], [1.69, 2.63, 7.79], [4.28, 2.05, 8.94], [5.67, 4.44, 9.37], [1.77, 0.08, 9.72], [1.75, 2.68, 11.0], [4.4, 3.45, 11.38], [4.52, 0.69, 11.78], [1.76, 0.08, 13.02], [3.15, 2.47, 13.41], [5.79, 3.24, 13.79], [4.57, 0.67, 15.04], [1.9, 1.49, 15.42], [3.27, 3.88, 15.8], [5.88, 3.21, 17.21], [0.75, 0.44, 17.49], [3.44, 1.16, 17.64], [5.53, 9.84, 7.08], [1.66, 5.38, 7.23], [2.94, 7.78, 7.79], [5.53, 7.19, 8.94], [6.92, 9.58, 9.37], [3.03, 5.22, 9.72], [3.0, 7.82, 11.0], [5.65, 8.59, 11.38], [5.78, 5.84, 11.78], [3.0, 5.22, 13.02], [4.39, 7.61, 13.41], [7.03, 8.39, 13.78], [5.75, 5.83, 15.06], [3.08, 6.66, 15.39], [4.55, 9.0, 15.8], [7.08, 8.38, 17.23], [1.73, 5.64, 17.55], [4.34, 6.26, 17.69], [3.95, 3.51, 33.24], [5.25, 4.79, 31.31], [3.95, 3.51, 29.38], [5.25, 4.79, 27.45], [3.95, 3.51, 25.52], [5.25, 4.79, 23.59], [3.95, 3.51, 21.66], [5.25, 4.79, 19.73], [1.3, 3.51, 33.24], [2.61, 4.79, 31.31], [1.3, 3.51, 29.38], [2.61, 4.79, 27.45], [1.3, 3.51, 25.52], [2.61, 4.79, 23.59], [1.3, 3.51, 21.66], [2.61, 4.79, 19.73], [6.56, 6.08, 33.24], [2.57, 7.37, 31.31], [6.56, 6.08, 29.38], [2.57, 7.37, 27.45], [6.56, 6.08, 25.52], [2.57, 7.37, 23.59], [6.56, 6.08, 21.66], [2.57, 7.37, 19.73], [3.91, 6.08, 33.24], [5.22, 7.37, 31.31], [3.91, 6.08, 29.38], [5.22, 7.37, 27.45], [3.91, 6.08, 25.52], [5.22, 7.37, 23.59], [3.91, 6.08, 21.66], [5.22, 7.37, 19.73], [6.53, 8.65, 33.24], [2.54, 9.94, 31.31], [6.53, 8.65, 29.38], [2.54, 9.94, 27.45], [6.53, 8.65, 25.52], [2.54, 9.94, 23.59], [6.53, 8.65, 21.66], [2.54, 9.94, 19.73], [3.88, 8.65, 33.24], [5.19, 9.94, 31.31], [3.88, 8.65, 29.38], [5.19, 9.94, 27.45], [3.88, 8.65, 25.52], [5.19, 9.94, 23.59], [3.88, 8.65, 21.66], [5.19, 9.94, 19.73], [3.98, 0.94, 33.24], [5.29, 2.22, 31.31], [3.98, 0.94, 29.38], [5.29, 2.22, 27.45], [3.98, 0.94, 25.52], [5.29, 2.22, 23.59], [3.98, 0.94, 21.66], [5.29, 2.22, 19.73], [1.33, 0.94, 33.24], [2.64, 2.22, 31.31], [1.33, 0.94, 29.38], [2.64, 2.22, 27.45], [1.33, 0.94, 25.52], [2.64, 2.22, 23.59], [1.33, 0.94, 21.66], [2.64, 2.22, 19.73]], "relaxed_positions_A": [[4.27, 4.7, 7.08], [0.4, 0.24, 7.23], [1.69, 2.63, 7.79], [4.28, 2.05, 8.94], [5.67, 4.44, 9.37], [1.77, 0.08, 9.72], [1.75, 2.68, 11.0], [4.4, 3.45, 11.38], [4.52, 0.69, 11.78], [1.75, 0.07, 13.04], [3.13, 2.46, 13.42], [5.78, 3.24, 13.8], [4.51, 0.69, 15.08], [1.86, 1.49, 15.44], [3.25, 3.88, 15.77], [5.82, 3.21, 17.2], [0.54, 0.5, 17.55], [3.24, 1.16, 17.76], [5.53, 9.84, 7.08], [1.66, 5.38, 7.23], [2.94, 7.78, 7.79], [5.53, 7.19, 8.94], [6.92, 9.58, 9.37], [3.03, 5.22, 9.72], [3.0, 7.82, 11.0], [5.65, 8.59, 11.38], [5.78, 5.84, 11.78], [3.01, 5.22, 13.04], [4.38, 7.59, 13.42], [7.03, 8.38, 13.8], [5.78, 5.83, 15.11], [3.13, 6.63, 15.44], [4.52, 9.01, 15.77], [7.07, 8.35, 17.24], [1.79, 5.59, 17.62], [4.45, 6.31, 17.77], [3.89, 3.17, 33.3], [5.19, 4.46, 31.37], [3.89, 3.17, 29.44], [5.19, 4.46, 27.51], [3.89, 3.17, 25.58], [5.23, 4.47, 23.66], [3.9, 3.22, 21.61], [5.82, 4.57, 19.65], [1.24, 3.17, 33.3], [2.54, 4.46, 31.37], [1.24, 3.17, 29.44], [2.54, 4.46, 27.51], [1.24, 3.17, 25.58], [2.61, 4.45, 23.62], [1.14, 3.21, 21.77], [3.25, 3.9, 18.62], [6.5, 5.75, 33.3], [2.51, 7.03, 31.37], [6.5, 5.75, 29.44], [2.51, 7.03, 27.51], [6.5, 5.75, 25.58], [2.57, 7.03, 23.68], [6.69, 5.75, 21.79], [2.66, 6.83, 19.69], [3.85, 5.75, 33.3], [5.16, 7.03, 31.37], [3.85, 5.75, 29.44], [5.16, 7.03, 27.51], [3.85, 5.75, 25.58], [5.2, 7.03, 23.63], [4.0, 5.7, 21.65], [5.39, 7.2, 20.03], [6.46, 8.32, 33.3], [2.48, 9.6, 31.37], [6.46, 8.32, 29.44], [2.48, 9.6, 27.51], [6.46, 8.32, 25.58], [2.44, 9.61, 23.73], [6.58, 8.38, 21.84], [1.91, 9.58, 19.69], [3.82, 8.32, 33.3], [5.12, 9.6, 31.37], [3.82, 8.32, 29.44], [5.12, 9.6, 27.51], [3.82, 8.32, 25.58], [5.07, 9.6, 23.62], [3.75, 8.3, 21.65], [4.44, 9.15, 18.58], [3.92, 0.6, 33.3], [5.23, 1.89, 31.37], [3.92, 0.6, 29.44], [5.23, 1.89, 27.51], [3.92, 0.6, 25.58], [5.16, 1.9, 23.65], [3.83, 0.61, 21.79], [5.09, 1.95, 19.67], [1.27, 0.6, 33.3], [2.58, 1.89, 31.37], [1.27, 0.6, 29.44], [2.58, 1.89, 27.51], [1.27, 0.6, 25.58], [2.51, 1.89, 23.62], [1.03, 0.48, 21.71], [2.39, 1.74, 20.08]], "largest_force_eV_per_A": 0.067}, "notes_on_the_results": {"warnings": ["The joined cell has rearranged, moving an atom of Pd in FePd by 1.5 Å, and another search could end elsewhere."]}, "run_times": ["structure search with the learned potential PET-MAD and D3 (100 atoms): 132 s on 16 vCPUs (AMD EPYC).", "r²SCAN+rVV10 relaxation of a slab in our DFT code, 9 runs (36 to 100 atoms): 63 to 3,946 s each on 16 vCPUs (AMD EPYC, Intel Xeon).", "r²SCAN+rVV10 single point of a slab in our DFT code, 2 runs (100 atoms): 752 to 826 s each on 60 vCPUs (Intel Xeon).", "r²SCAN+rVV10 single point of a slab in our DFT code, 3 runs (36 to 64 atoms): 49 to 323 s each on 16 vCPUs (AMD EPYC, Intel Xeon)."]}